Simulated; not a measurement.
{"formula": "Na2Al2Si3O10·2H2O", "space_group": "Fdd2", "property": "phonon spectrum", "method": {"name": "harmonic phonons by finite displacements in r²SCAN", "program": "The DFT code for the forces and phonopy 4.13 for the interpolation, with our own scripts for the force constants and sums", "known_error": "In our tests of r²SCAN on insulators without moments, the highest optical frequency at Γ, without any longitudinal shift, was typically 1.3% from the measured one (91 crystals) and the entropy at 298 K 1.2% (62), with nine in ten within about 6 and 4%, but one soft polar mode was 30% too low."}, "notes": ["The force constants are from frozen waves at 5 distinct wavevectors, on a superlattice that is at least 13 Å across.", "The LO–TO splitting is from Born charges and ε∞ found by perturbation theory with r²SCAN.", "The sums over the modes are given whether or not the crystal survives to each temperature, and leave out anharmonicity and thermal expansion.", "An instability between the calculated wavevectors could be missed, as could a weak one to a uniform strain.", "The Debye temperature is that of a Debye spectrum with the same mean frequency, and can lie far from the usual one, which rests on the sound waves.", "The dispersion's lines are in the reciprocal axes of the conventional cell, and run from Γ up to the wave that doubles the primitive cell. A point with * is interpolated, which is least sure for the lowest branches, and can make a real mode imaginary. At ζ = 0 the longitudinal modes have their shift for that direction. Only the lowest and the highest modes are listed, and … stands for the rest.", "Wavevectors q are in the reciprocal axes of the conventional cell. After ≡ comes the shortest equivalent one.", "The remaining notes are on the crystal's structure and ground state.", "The gap in r²SCAN is typically 20 to 30% too narrow, by our tests."], "caution": "The crystal's structure or ground state is in some doubt; see the notes after the results.", "structure": {"cell": {"a": 18.266, "b": 18.591, "c": 6.585}, "sites": [["Na", "16b", 0.0297, 0.2193, 0], ["Al", "16b", 0.0366, 0.4054, 0.2523], ["H", "16b", 0.051, 0.3562, 0.8309], ["H", "16b", 0.1026, 0.3118, 0.6875], ["Si", "8a", 0, 0, 0.3672], ["Si", "16b", 0.0975, 0.0382, 0.9944], ["O", "16b", 0.0225, 0.4308, 0.0002], ["O", "16b", 0.0449, 0.0978, 0.8914], ["O", "16b", 0.0559, 0.3108, 0.7567], ["O", "16b", 0.0702, 0.0226, 0.2277], ["O", "16b", 0.0687, 0.3167, 0.2577], ["O", "16b", 0.0984, 0.4641, 0.3672]], "relaxed_in": "r²SCAN", "starting_structure": "a measured one from the Crystallography Open Database"}, "values": {"has_imaginary_modes": false, "highest_frequency_cm-1": 3705, "optical_frequencies_at_gamma_cm-1": [54, 73, 90, 92, 100, 102, 106, 108, 111, 117, 122, 125, 132, 136, 137, 138, 141, 143, 150, 153, 167, 168, 175, 180, 186, 186, 194, 204, 210, 210, 211, 216, 219, 222, 225, 243, 245, 246, 250, 251, 271, 271, 278, 282, 282, 285, 292, 297, 305, 307, 318, 324, 332, 337, 343, 357, 357, 360, 376, 401, 406, 408, 408, 411, 417, 422, 438, 439, 442, 482, 491, 522, 524, 528, 531, 532, 537, 563, 569, 571, 579, 584, 593, 602, 605, 628, 631, 648, 668, 685, 700, 703, 703, 719, 720, 722, 740, 748, 765, 767, 774, 779, 786, 968, 970, 976, 976, 984, 993, 1001, 1007, 1008, 1018, 1019, 1039, 1043, 1064, 1072, 1082, 1090, 1096, 1098, 1118, 1618, 1622, 1623, 1628, 3460, 3461, 3468, 3478, 3696, 3697, 3697, 3705], "frequencies_at_zone_boundary_cm-1": {"q = (1/2, 1/2, 1/2)": [57, 64, 69, 73, 84, 93, 96, 99, 107, 110, 113, 114, 116, 119, 123, 131, 135, 139, 140, 146, 152, 158, 162, 171, 172, 175, 178, 178, 190, 194, 199, 201, 208, 210, 212, 213, 216, 220, 224, 233, 242, 248, 252, 256, 258, 260, 264, 266, 278, 287, 298, 303, 318, 322, 332, 348, 356, 360, 363, 366, 372, 391, 396, 402, 404, 417, 418, 425, 428, 437, 457, 463, 477, 486, 504, 520, 525, 529, 534, 538, 565, 570, 575, 580, 588, 590, 598, 599, 605, 612, 666, 687, 694, 702, 704, 707, 722, 737, 738, 748, 757, 761, 770, 775, 778, 780, 963, 966, 968, 977, 994, 1001, 1010, 1012, 1019, 1021, 1026, 1043, 1062, 1065, 1078, 1084, 1093, 1105, 1109, 1122, 1619, 1623, 1623, 1628, 3462, 3463, 3472, 3474, 3697, 3698, 3700, 3703], "q = (1, 0, 0)": [58, 58, 64, 64, 74, 74, 98, 98, 103, 103, 110, 110, 114, 114, 119, 119, 133, 133, 137, 137, 146, 146, 159, 159, 177, 177, 181, 181, 200, 200, 205, 205, 211, 211, 214, 214, 222, 222, 232, 232, 247, 247, 261, 261, 280, 280, 286, 286, 291, 291, 305, 305, 316, 316, 321, 321, 347, 347, 360, 360, 379, 379, 397, 397, 408, 408, 415, 415, 431, 431, 437, 437, 488, 488, 526, 526, 530, 530, 537, 537, 559, 559, 580, 580, 594, 594, 614, 614, 637, 637, 662, 662, 684, 684, 701, 701, 722, 722, 741, 741, 752, 752, 773, 773, 779, 779, 968, 968, 976, 976, 999, 999, 1007, 1007, 1018, 1018, 1032, 1032, 1054, 1054, 1085, 1085, 1102, 1102, 1115, 1115, 1620, 1620, 1625, 1625, 3461, 3461, 3473, 3473, 3697, 3697, 3705, 3705], "q = (0, 1, 0)": [58, 58, 65, 65, 77, 77, 95, 95, 99, 99, 104, 104, 116, 116, 122, 122, 132, 132, 143, 143, 145, 145, 160, 160, 174, 174, 185, 185, 193, 193, 205, 205, 207, 207, 216, 216, 232, 232, 240, 240, 252, 252, 265, 265, 274, 274, 278, 278, 286, 286, 308, 308, 316, 316, 322, 322, 349, 349, 354, 354, 375, 375, 401, 401, 407, 407, 412, 412, 434, 434, 444, 444, 486, 486, 523, 523, 527, 527, 540, 540, 562, 562, 581, 581, 599, 599, 613, 613, 623, 623, 655, 655, 687, 687, 712, 712, 719, 719, 740, 740, 754, 754, 774, 774, 777, 777, 972, 972, 979, 979, 989, 989, 1009, 1009, 1017, 1017, 1034, 1034, 1054, 1054, 1083, 1083, 1087, 1087, 1133, 1133, 1620, 1620, 1626, 1626, 3464, 3464, 3477, 3477, 3697, 3697, 3703, 3703], "q = (0, 0, 1) ≡ (1, 1, 0)": [61, 61, 63, 63, 79, 79, 92, 92, 103, 103, 103, 103, 114, 114, 126, 126, 130, 130, 142, 142, 147, 147, 163, 163, 174, 174, 178, 178, 195, 195, 205, 205, 212, 212, 213, 213, 225, 225, 246, 246, 255, 255, 269, 269, 271, 271, 280, 280, 287, 287, 291, 291, 326, 326, 332, 332, 345, 345, 353, 353, 370, 370, 403, 403, 408, 408, 411, 411, 422, 422, 437, 437, 493, 493, 522, 522, 524, 524, 542, 542, 569, 569, 576, 576, 608, 608, 610, 610, 626, 626, 647, 647, 699, 699, 704, 704, 725, 725, 742, 742, 746, 746, 772, 772, 779, 779, 970, 970, 975, 975, 1000, 1000, 1004, 1004, 1018, 1018, 1034, 1034, 1062, 1062, 1064, 1064, 1091, 1091, 1135, 1135, 1622, 1622, 1624, 1624, 3464, 3464, 3473, 3473, 3697, 3697, 3702, 3702]}, "dispersion_cm-1": {"(ζ, 0, 0)": {"ζ = 0": [0, 0, 0, 54, 73, 90, 92, 100, 102, 108, 108, 111, 117, 122, 125, 132, 136, "…", 3478, 3697, 3697, 3703, 3705], "ζ = 1/2*": [32, 43, 51, 56, 71, 79, 90, 99, 105, 106, 109, 113, 116, 118, 125, "…", 3476, 3697, 3697, 3704, 3705], "ζ = 1": [58, 58, 64, 64, 74, 74, 98, 98, 103, 103, 110, 110, 114, 114, 119, 119, 133, 133, 137, 137, 146, 146, 159, 159, 177, 177, 181, 181, 200, 200, "…", 1625, 1625, 3461, 3461, 3473, 3473, 3697, 3697, 3705, 3705]}, "(0, ζ, 0)": {"ζ = 0": [0, 0, 0, 54, 73, 90, 92, 100, 102, 106, 109, 111, 117, 122, 125, 132, 136, "…", 3478, 3696, 3697, 3699, 3705], "ζ = 1/2*": [31, 42, 52, 56, 71, 81, 92, 98, 100, 104, 105, 111, 120, 121, 123, "…", 3478, 3696, 3697, 3700, 3705], "ζ = 1": [58, 58, 65, 65, 77, 77, 95, 95, 99, 99, 104, 104, 116, 116, 122, 122, 133, 133, 143, 143, 145, 145, 160, 160, 174, 174, 185, 185, 193, 193, "…", 1626, 1626, 3464, 3464, 3477, 3477, 3697, 3697, 3703, 3703]}, "(0, 0, ζ)": {"ζ = 0": [0, 0, 0, 54, 74, 90, 92, 100, 102, 106, 108, 112, 117, 122, 125, 132, 137, "…", 3478, 3696, 3697, 3702, 3705], "ζ = 1/2*": [56, 58, 70, 73, 87, 89, 90, 97, 103, 109, 112, 115, 119, 121, 128, "…", 3475, 3697, 3698, 3700, 3704], "ζ = 1": [61, 61, 63, 63, 79, 79, 92, 92, 103, 103, 103, 103, 114, 114, 126, 126, 130, 130, 142, 142, 147, 147, 163, 163, 174, 174, 178, 178, 195, 195, "…", 1624, 1624, 3464, 3464, 3473, 3473, 3697, 3697, 3702, 3702]}}, "density_of_states": {"bin_width_cm-1": 200, "percent_of_modes": [22, 23, 17, 14, 4, 10, 0, 0, 3, 0, 0, 0, 0, 0, 0, 0, 0, 3, 3]}, "mean_frequency_cm-1": 685, "mean_frequency_by_element_cm-1": {"Na": 186, "Al": 492, "H": 1686, "Si": 602, "O": 488}, "debye_temperature_of_the_mean_frequency_K": 1314, "widest_gap_cm-1": 1832, "branch_groups": [{"branches": 72, "range_cm-1": [0, 464], "kinetic_energy_percent": {"O": 63, "Na": 17}}, {"branches": 8, "range_cm-1": [474, 546], "kinetic_energy_percent": {"O": 51, "H": 37}}, {"branches": 26, "range_cm-1": [557, 787], "kinetic_energy_percent": {"H": 31, "O": 27, "Si": 22, "Al": 20}}, {"branches": 20, "range_cm-1": [963, 1138], "kinetic_energy_percent": {"O": 74, "Si": 23}}, {"branches": 4, "range_cm-1": [1618, 1628], "kinetic_energy_percent": {"H": 93}}, {"branches": 4, "range_cm-1": [3460, 3478], "kinetic_energy_percent": {"H": 95}}, {"branches": 4, "range_cm-1": [3696, 3705], "kinetic_energy_percent": {"H": 94}}], "zero_point_energy_meV_per_atom": 127.4, "vibrational_free_energy_meV_per_atom": {"50 K": 127, "100 K": 126, "200 K": 119, "298 K": 106, "600 K": 37, "1000 K": -102}, "vibrational_entropy_J_per_K_mol_atoms": {"50 K": 1.0, "100 K": 3.9, "200 K": 10.0, "298 K": 15.3, "600 K": 27.8, "1000 K": 38.7}, "isochoric_heat_capacity_J_per_K_mol_atoms": {"50 K": 2.4, "100 K": 6.2, "200 K": 11.6, "298 K": 15.1, "600 K": 20.1, "1000 K": 22.3}, "isochoric_specific_heat_at_298_K_J_per_g_K": 0.914, "mean_on_site_force_constant_N_per_m": {"Na": 54, "Al": 482, "H": 276, "Si": 777, "O": 393}, "rms_displacement_along_one_axis_at_298_K_Å": {"Na": 0.124, "Al": 0.077, "H": 0.201, "Si": 0.077, "O": 0.117}, "rms_displacement_along_one_axis_at_0_K_Å": {"Na": 0.068, "Al": 0.045, "H": 0.151, "Si": 0.043, "O": 0.065}, "rms_displacement_by_axis_at_298_K_Å": {"Na": {"a": 0.121, "b": 0.121, "c": 0.13}, "Al": {"a": 0.08, "b": 0.071, "c": 0.081}, "H": {"a": 0.201, "b": 0.2, "c": 0.202}, "Si": {"a": 0.076, "b": 0.08, "c": 0.076}, "O": {"a": 0.118, "b": 0.116, "c": 0.117}}}, "measured": ["Measured: heat capacity 359.23 J/(mol K) for Na2Al2Si3O10(H2O)2 (natrolite, 298.15 K).", "Measured: heat capacity 359.23 J/(mol K) for Na2Al2Si3O10(H2O)2, or 15.619 J/(K·mol of atoms) (natrolite, 298.15 K).", "Measured: standard entropy 359.73 J/(mol K) for Na2Al2Si3O10(H2O)2 (natrolite, 298.15 K).", "Measured: standard entropy 360 J/(mol K) for Na2Al2Si3O10(H2O)2 (natrolite, 298 K).", "Measured: standard entropy 359.73 J/(mol K) for Na2Al2Si3O10(H2O)2, or 15.64 J/(K·mol of atoms) (natrolite, 298.15 K)."], "ground_state": {"method": "r²SCAN", "program": "dft", "energy_above_hull_meV_per_atom": 0, "magnetic_order": "none"}, "notes_on_the_results": {"notes": ["The optical frequencies at Γ are without the shift of the longitudinal modes, which takes none above the highest.", "The zone's boundary is listed only where a wave doubles the cell. The softest mode there has 69% of its kinetic energy on O and 14% on Si. O moves furthest.", "The remaining notes are on the crystal's structure and ground state.", "Learned potentials relaxed some other structures of this formula and put them higher, and DFT didn't calculate them, so one may still be lower."]}, "run_times": {"this_property": ["r²SCAN single point (46 atoms, 24 k-points): 42 s on 4 vCPUs (Intel Xeon).", "r²SCAN single point, 313 runs: from 8 s (46 atoms, 24 k-points) to 51 s (92 atoms, 12 k-points) on 16 vCPUs, summing to 1.7 h.", "r²SCAN DFPT permittivity and Born charges with their ground state (46 atoms, 24 k-points, further k-points of its own for the field's response): 32 s on 16 vCPUs (AMD EPYC).", "phonopy, phonon spectrum and thermal properties from given force constants (46 atoms): 55 s on 4 vCPUs (Intel Xeon).", "phonopy, phonon density of states from given force constants (46 atoms): 17 s on 4 vCPUs (Intel Xeon).", "phonopy, phonon dispersion from given force constants (46 atoms): 3 s on 4 vCPUs (Intel Xeon).", "Together these used 28 vCPU-hours."]}}